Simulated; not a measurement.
{"formula": "C6H12Cl2CuN4O4", "space_group": "P2_1/c", "property": "band gap", "method": {"name": "HSE06, without phonons or spin–orbit coupling", "program": "dft", "known_error": "In our tests on nine magnetic oxides of copper, HSE06's gap was always wider than the measured one, by 1.4 eV on average."}, "notes": ["Excitations within a partly filled d shell can absorb light far below this gap.", "Coordinates of k are in the reciprocal axes of the conventional cell.", "The remaining notes are on the crystal's structure and ground state.", "r²SCAN binds monovalent Cu in oxides too weakly against divalent Cu and the metal, by about 0.1 eV for each Cu atom in our test against measurement. So it makes Cu₂O unstable against CuO and Cu, though the real one is stable. r²SCAN binds monovalent Cu in halides too weakly against divalent Cu and the metal, by 0.3 to 0.5 eV for each Cu atom in our tests against measurement. So it makes the real CuCl, CuBr and CuI unstable, and halides with less Cu too stable.", "r²SCAN+rVV10 can choose the wrong magnetic order, or give one to a crystal that really has none."], "caution": "The crystal's structure or ground state is in some doubt; see the notes after the results.", "values": {"band_gap_eV": 3.88, "gap_type": "direct", "valence_top_at": "Γ", "conduction_bottom_at": "Γ", "least_direct_gap_eV": 3.88, "sizes_of_the_largest_moments_within_atomic_spheres_μB": {"Cu": 0.78}}, "structure": {"cell": {"a": 8.265, "b": 7.292, "c": 10.769, "beta": 119.3}, "sites": [["Cu", "2a", 0, 0, 0], ["C", "4e", 0.166, 0.1748, 0.4576], ["C", "4e", 0.2162, 0.0278, 0.8603], ["C", "4e", 0.2991, 0.2025, 0.9404], ["O", "4e", 0.0515, 0.238, 0.4922], ["O", "4e", 0.1012, 0.5669, 0.3771], ["N", "4e", 0.1809, -0.0023, 0.443], ["N", "4e", 0.2757, 0.5267, 0.273], ["H", "4e", 0.0973, 0.5921, 0.9578], ["H", "4e", 0.2571, 0.5464, 0.8977], ["H", "4e", 0.2493, 0.6574, 0.2336], ["H", "4e", 0.3712, 0.2227, 0.3943], ["H", "4e", 0.3801, 0.0403, 0.7669], ["H", "4e", 0.4005, 0.1618, 0.0497], ["Cl", "4e", 0.3491, 0.5591, 0.731]], "relaxed_in": "r²SCAN+rVV10", "starting_structure": "a measured one from the Crystallography Open Database"}, "ground_state": {"method": "r²SCAN+rVV10", "program": "dft", "energy_above_hull_meV_per_atom": 103, "band_gap_eV": 1.47, "magnetic_order": "ferromagnetic", "kind_of_order_is_decided_in_this_method": false}, "notes_on_the_results": {"notes": ["Both edges belong to the minority spin.", "The valence bands are as high at the zone-boundary point k = (0, 0.5, 0), to within 0.01 eV.", "The remaining notes are on the crystal's structure and ground state.", "The magnetic order is undecided, since the lowest states are too close to rank with confidence."]}, "run_times": {"this_property": ["HSE06 single point with band energies (58 atoms, 18 k-points, bands at 7 k-points, spin-polarised): 83 s on 32 vCPUs (Intel Xeon)."]}}